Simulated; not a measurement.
{"formula": "LaPdGe2", "space_group": "Cmcm", "property": "surface energy and work function", "of": {"face": "(0 1 0)", "terminations": ["Pd, with 2 Ge at 1.25 Å beneath it as cut", "La, with Ge at 1.25 Å beneath it as cut"]}, "method": {"name": "r²SCAN on a slab", "program": "dft", "known_error": "In our r²SCAN tests, work functions were 0.2 eV too low on average and up to 0.7 (37 faces of 16 crystals), and five elements' mean surface energies within 21% of measurement; compounds' are untested."}, "notes": ["The surface stress is rough: in our test on one face of a metal, it went from 0.8 to 1.9 N/m with the mesh and the thickness.", "The cut breaks 20.6 La–Ge (3.31 to 3.32 Å), 20.6 La–Pd (3.35 Å) and 5.1 Pd–Ge (2.47 Å) bonds per nm², for the two new faces together.", "The slab's two sides differ, so its energy and stress are their means, and any pair of numbers is in the order of the terminations.", "The slab is bare and stoichiometric. A learned potential (PET-OMat) chose its cut and starting positions, from which r²SCAN relaxed it, with its middle held. A reconstruction may have been missed, and no other thickness was tried."], "caution": "The crystal's structure or ground state is in some doubt; see the notes after the results.", "structure": {"cell": {"a": 4.408, "b": 17.434, "c": 4.407}, "sites": [["La", "4c", 0, 0.1082, 0.25], ["Pd", "4c", 0, 0.3217, 0.25], ["Ge", "4c", 0, 0.4635, 0.25], ["Ge", "4c", 0, 0.7496, 0.25]], "relaxed_in": "r²SCAN", "starting_structure": "a calculated one from the Open Quantum Materials Database", "slab": {"atoms": 16, "thickness_A": 17.4, "surface_cell": {"a": 4.41, "b": 4.41, "gamma": 90.0}}}, "values": {"mean_surface_energy_J_per_m2": 1.43, "work_function_eV": [4.66, 2.19], "mean_tensile_surface_stress_averaged_over_directions_N_per_m": 1.5, "outer_atoms_move_out_from_slab_middle_A": [{"Pd": -0.06}, {"La": -0.39}]}, "ground_state": {"method": "r²SCAN", "program": "dft", "energy_above_hull_meV_per_atom": 0, "magnetic_order": "none"}, "notes_on_the_results": {"notes": ["Another cut of this face gives 1.4 J/m², as the mean of its two sides.", "The remaining notes are on the crystal's structure and ground state.", "Learned potentials relaxed some other structures of this formula and put them higher, and DFT didn't calculate them, so one may still be lower."]}, "run_times": {"this_property": ["The learned potential PET-OMat, first guess at the structure, which DFT may not use (8 atoms): 8 s on 4 vCPUs (AMD EPYC).", "The learned potential PET-OMat, screening and relaxations of candidate slabs, 3 runs (at most 112 atoms): from 28 s (1 face) to 3.0 min (13 faces) on 16 vCPUs (Intel Xeon), summing to 4.0 min.", "r²SCAN relaxation in a fixed cell, 4 runs (cell with vacuum): from 29 s (16 atoms, 81 k-points, 5 steps) to 67 s (32 atoms, 24 k-points, 6 steps) on 16 vCPUs (AMD EPYC), summing to 3.3 min.", "r²SCAN single point, 8 runs: from 19 s (8 atoms, 1,365 k-points) to 60 s (24 atoms, 91 k-points, cell with vacuum) on 16 vCPUs (AMD EPYC), summing to 5.3 min.", "Together these used 3.4 vCPU-hours.", "These runs were for 4 cuts of its faces together."]}}